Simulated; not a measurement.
{"formula": "C6H7BrO3", "space_group": "P2_12_12_1", "property": "point defect", "of": {"defect": "Cl on O's site", "site": ["O", "4a", 0.1795, 0.5268, 0.7352]}, "method": {"name": "r²SCAN+rVV10 supercell at one k-point, searched from several starting structures in PBEsol, relaxed in VASP, given its energies by single points in our DFT code, corrected for its size, and set against HSE06's band edges", "program": "VASP 6.6.1 for the supercells' structures, with our DFT code for their energies, our DFT code for the band edges and the permittivity, and pydefect 0.10.1 for the correction", "known_error": "Twenty donors' levels were 0.15 eV from measured ones on average, but the seven deeper than 0.1 eV were 0.4 off and the worst 1.4; formation energies were 0.5 eV off for Schottky and Frenkel pairs, nearly all in halides, and a like calculation of neutral oxygen vacancies was 0.8 eV off. All those tests but the oxygen vacancies' had VASP's energies for the supercells, and not our DFT code's. The cells weren't relaxed again in our DFT code, which would usually change the energies only slightly. A capture's relaxation and emission peak are more sensitive to that."}, "notes": ["Charges from +1 to −1 were calculated, in a supercell of 136 atoms whose images lie 10.5 Å apart. There, at one mean-value k-point, away from Γ, VASP relaxed 14 defect structures with PBEsol, and then, with r²SCAN+rVV10, the best at each charge that the defect held. A relaxation stops, often at its first step in the second functional, once it is predicted to gain under 4 meV more in the first or 8 meV in the second, and that gain is counted. One that runs out of steps may have up to 50 meV left. The size correction (after Kumagai and Oba) uses a static permittivity of 3.1 to 4.1 by axis.", "The remaining notes are on the crystal's structure and ground state.", "In a crystal of molecules, the gap in r²SCAN+rVV10 was typically 35 to 45% narrower than by G₀W₀ in our tests."], "caution": "Some of these results are doubtful; see the notes after them.", "values": {"host_band_gap_eV": 5.37, "stable_charges": [1, 0, -1], "transition_levels": [{"charges": "+1/0", "above_valence_band_eV": 1.05, "below_conduction_band_eV": 4.31}, {"charges": "0/-1", "above_valence_band_eV": 2.25, "below_conduction_band_eV": 3.12}], "formation_energy_with_fermi_level_at_valence_band_top_eV": {"+1": -0.54, "0": 0.51, "-1": 2.76}, "formation_energy_with_fermi_level_in_mid_gap_eV": 0.07, "growth_for_these_energies": {"chemical_potentials_from_elements_at_0_K_eV": {"Cl": -1.38, "O": -2.59}, "in_equilibrium_with": ["the phases into which the crystal would decompose, in its place", "elemental C", "solid (H₃O)Br·2H₂O from the Materials Project", "solid CH₄ from the Materials Project", "solid (H₃O)Br·3H₂O from the Materials Project", "solid (H₃O)Cl·2H₂O from the Materials Project"]}, "unpaired_electrons": {"+1": 0, "0": 1, "-1": 0}, "capture_of_a_carrier": {"charge_before": 0, "captures": "electron", "zero_phonon_line_eV": 3.12, "relaxation_energy_eV": 2.2, "mean_phonon_energy_meV": null, "huang_rhys_factor": null, "classical_barrier_to_nonradiative_capture_eV": null, "emission_peak_if_radiative_eV": 0.92, "emission_width_at_300_K_eV": 0.91}}, "structure": {"cell": {"a": 6.341, "b": 8.372, "c": 12.366}, "sites": [["C", "4a", 0.0235, 0.1794, 0.1755], ["C", "4a", 0.0422, 0.5949, 0.4089], ["C", "4a", 0.1025, 0.4437, 0.8282], ["C", "4a", 0.1147, 0.7229, 0.2307], ["C", "4a", 0.1725, 0.3553, 0.7331], ["C", "4a", 0.2374, 0.4643, 0.9278], ["H", "4a", 0.0653, 0.9589, 0.6573], ["H", "4a", 0.0922, 0.2513, 0.3917], ["H", "4a", 0.0552, 0.3065, 0.6779], ["H", "4a", 0.1363, 0.8533, 0.23], ["H", "4a", 0.1842, 0.2231, 0.1806], ["H", "4a", 0.1672, 0.3969, 0.9949], ["H", "4a", 0.1613, 0.6483, 0.0226], ["O", "4a", 0.0158, 0.6733, 0.132], ["O", "4a", 0.1795, 0.5268, 0.7352], ["O", "4a", 0.2369, 0.6296, 0.9536], ["Br", "4a", 0.1533, 0.0412, 0.9791]], "relaxed_in": "r²SCAN+rVV10", "starting_structure": "a measured one from the Crystallography Open Database"}, "ground_state": {"method": "r²SCAN+rVV10", "program": "our DFT code", "energy_above_hull_meV_per_atom": 347, "magnetic_order": "none"}, "notes_on_the_results": {"notes": ["Aligned by the mean electrostatic potential, HSE06's valence-band top lies 0.48 eV below r²SCAN+rVV10's, and its conduction-band bottom 0.50 eV above r²SCAN+rVV10's, whose gap is 4.40 eV with the supercell's settings. Unless it is said below, a deep level stays put while those edges move, so its depth changes by that edge's shift.", "The formation energies and levels are from single points in our DFT code with r²SCAN+rVV10, at the same k-point, on the structures that VASP relaxed: the perfect cell's and the defect's at charges of +1, 0 and −1. The elements' energies are our DFT code's too, as the chemical potentials are. The structures, the spins, the orbitals that decide which states count and the relaxation that follows a capture are VASP's. So are r²SCAN's own gap and band edges above, and the energy by which the perfect crystal traps a carrier, which therefore compares only roughly with the energies here.", "At a charge of +1, it has 2 C at 1.90 Å, where O had 2 C at 1.43 Å, and lies 0.6 Å off the site, and 2 H atoms have moved 1.0 to 1.1 Å away from the defect's site. At a charge of 0, with one unpaired electron and 61% of the atoms' spin on one C, it has 1 C at 1.87 Å, where O had 2 C at 1.43 Å (of which 1 C is now 2.64 Å away), and lies 0.4 Å off the site, and one H atom has moved 1.1 Å away from the defect's site. At a charge of −1, it has 3 H at 2.01 to 2.41 Å, where O had 2 C at 1.43 Å (of which 2 C are now 3.27 to 3.74 Å away), and lies 2.5 Å off the site, and one O atom has moved 1.7 Å off its site.", "By these energies the crystal can't form from Br₂, H₂ and O₂ at 1000 K and 1 bar (−1.08 eV for Br, −0.71 eV for H and −1.10 eV for O), so, of the growths that its competing phases allow, the one that needs the least of those gases is taken, whether or not it is the best. These energies put the crystal 347 meV per atom above its competing phases of other formulas, so it is taken as level with them, which narrows the chemical potentials' range or fixes them.", "At a charge of 0 the defect can capture an electron from the conduction-band bottom, which frees 3.12 eV. The atoms then rearrange, by 19.1 amu^½ Å in mass-weighted distance, and give 2.20 eV to phonons, so the emission peaks at 0.92 eV. Of that relaxation, 0.15 eV is the correction for the cell's size, mostly for the ions' polarisation beyond it. The motion and its forces are only those within the cell. An atom moves by 1.5 Å or more, so that distance is too long if a like site lies nearer. By the forces that set off that motion, the phonons' mean energy is 53 meV, and so the Huang–Rhys factor is 42. That makes the band 0.80 eV wide at half its height in the cold, and 0.91 eV at 300 K. The two states' parabolas cross 0.10 eV up, which is the classical barrier to capture without light. Any error in HSE06's gap passes into these energies. One pair of parabolas doesn't describe so long a move, so the phonons' energy, the Huang–Rhys factor and the barrier can't be trusted. The electron is taken from its band's edge, though by this method it first traps itself in this crystal, by 1.03 eV, which would lower the zero-phonon line by as much. In our tests in GaN, this method's emission peaks were 0.15 to 0.9 eV too low.", "At a charge of +1 at least one starting structure didn't settle, or rearranged the whole cell, and is left out. It didn't settle on every site, so a lower one may have been missed.", "With the Fermi level less than 0.54 eV above the valence-band top, or less than 2.61 eV below the conduction-band bottom, its energy is below zero, so it would form until it had pushed the Fermi level back. No growth is in equilibrium with so unstable a crystal. Its own atoms' chemical potentials are on average 0.35 eV higher than those that are used, and one element's may be many times that, which would shift the formation energies, but not the levels. The supercell's shape and volume were held, and the strain around this Cl reaches its images, so the formation energies may be too high or too low.", "At a charge of −1 it has moved so far that it is really an interstitial beside a vacancy. Only the nearest neighbours are listed, so longer bonds may be left out. HSE06 often makes so wide a gap too narrow, by a few tenths of an eV or, in the widest, by over 2 eV, so levels may lie further from one edge or both than is given, and one just inside the true gap may be missed. The edges' error also passes into the formation energies of charged states, and of those with a shallow or localised carrier.", "The remaining notes are on the crystal's structure and ground state.", "Its volume ends 5% smaller than in the measured structure from which it began. The calculation leaves out thermal and zero-point expansion."]}, "run_times": {"this_property": ["Our DFT code, r²SCAN single point, 2 runs (68 atoms): 13 s (18 k-points) and 17 s (72 k-points) on 16 vCPUs.", "Our DFT code, r²SCAN single point with band energies, 3 runs (68 atoms): from 9 s (18 k-points, bands at 4 k-points) to 26 s (18 k-points, bands at 36 k-points) on 16 vCPUs (AMD EPYC), summing to 53 s.", "Our DFT code, HSE06 single point (68 atoms, 12 k-points): 82 s on 32 vCPUs (Intel Xeon).", "Our DFT code, r²SCAN DFPT Γ-point phonons, permittivity and Born charges with their ground state (68 atoms, 18 k-points, further k-points of its own for the field's response): 2.6 min on 16 vCPUs (AMD EPYC).", "pydefect, finite-size charge corrections, 17 runs: 2 to 3 s each on 4 vCPUs, summing to 35 s.", "Our DFT code, r²SCAN+rVV10 single point, 4 runs (136 atoms, 1 k-point): from 54 s to 1.9 min (spin-polarised) on 4 vCPUs (Intel Xeon), summing to 4.8 min.", "Our DFT code, r²SCAN+rVV10 single point with band energies (68 atoms, 32 k-points, bands at 4 k-points): 1.7 min on 4 vCPUs (Intel Xeon).", "Its runs, timed or not, include those on the perfect crystal, and any on an element, but not those behind its hull of competing phases."]}}